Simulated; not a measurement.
{"series": "Quadrupole couplings: single H atoms in oxygen vacancies in amorphous In–Ga–Zn oxide (In:Ga:Zn = 4:1:1)", "what_changes": "the site", "about": "These values are gathered from the members' own records, and the series may have further members that aren't given here. A pair of members is compared in the methods that have both. The methods disagree on it if two put it in opposite orders, each by more than any stated margin, and it's otherwise too close to tell if one is within that margin. Signs are counted likewise. A percentage is null where the mean size is within the margin. Agreement between methods doesn't show that they're right.", "quantities": [{"quantity": "the size of ⁷¹Ga's C_Q at a metal with a share of the trapped electrons at charge −1 (with two electrons trapped on metals), in MHz", "methods_and_checks": ["Plane-wave PAW DFT in VASP 6.6.1, with the potentials In_d, Ga_d_GW, Zn, O and H, at 450 eV, in a periodic amorphous cell of about 72 metal atoms, made self-consistent at the one k-point (¼, ¼, ¼). Each run begins with a rough one in PBEsol, which in a charged cell gives a BRMIX warning, as it starts from neutral atoms. Every run is a single point at a structure that r²SCAN relaxed in our DFT code, in a cell that a learned potential had quenched. A defect's structure is a minimum from a search about one site. It needn't be the lowest there, nor its charge the stable one. The cell has one defect for about 100 O, and a uniform background cancels any charge. Its O are matched to the perfect film's by the least movement, which also names any vacant site, and a distance from the defect is from the nearest of that site and its H. r²SCAN and LAK are meta-GGAs, and HSE06 is a screened hybrid. A quadrupole coupling, as NMR sees it, is C_Q = eQV_zz/h, where V_zz is the largest principal value in size of the electric field gradient at the nucleus, with the atoms at rest and no spin. η is that tensor's asymmetry, from 0 to 1, and near 1 the sign of C_Q means little. Q is 2.85783 for ²H, −25.58 for ¹⁷O, 772 for ¹¹⁵In, 107 for ⁷¹Ga and 122 for ⁶⁷Zn, in mb (Pyykkö, Mol. Phys. 116, 1328, 2018), the last good to 8%. The cores are frozen, so their polarisation is left out. The atoms described are any H, any hydroxyl's O, the nearest metal to any H on metal and, where electrons are trapped, the nearby metal or pair of metals whose spheres gain most s electrons in r²SCAN. Beside an H, those must also match the metals that hold the electrons in our DFT code. If that leaves no O or no metal, the most changed one is added, which is that within 4 Å whose 1s level the defect moves most, up or down. In, Ga and Zn count as bonded to O within 2.65, 2.35 and 2.5 Å, and to H within 2.45, 2.2 and 2.25, and H to O within 1.3. Against PySCF's r²SCAN with all electrons in 11 small molecules, the gradients at In, Ga and Zn were on average 10 to 12% too small with the usual potentials, and 2 to 4% with semicore ones, which free the next s and p shells. With either they were about 4% too small at O, and 3% too large at H. In four cells of amorphous InGaZnO₄, semicore potentials raised In's by 10%, Ga's by 9% and Zn's by 4%. No value here is corrected for that. In five defects' cells with the usual potentials, a cutoff of 600 eV or four k-points moved an element's in r²SCAN by under 1% on average. No larger cell was tried, and no second code has repeated a film. Against seven measured couplings of Zn, Ga and O in crystalline oxides and hydroxides, r²SCAN's median miss was 20%, which misses our bar of 15%, LAK's 20% and HSE06's 18%. r²SCAN's were 20 to 26% too small at three Ga, 43% at the one Zn, and up to 17% too large at three O. With semicore potentials, which we tried afterwards, its median miss was 18%. We found none at In or H, or in a film."], "members": [{"member": "cell 1, site 134, Ga 53 (3 O)", "note": "Its form is shallow in r²SCAN, and may ionise in a larger cell. Its form is of a sort that in HSE06 is almost never as stable as charge +1, except in Ga-rich films with no In. Its form relaxes to another structure in HSE06.", "r²SCAN": 27.6, "LAK": 27.0, "HSE06": 28.2}, {"member": "cell 1, site 140, from a later search, Ga 50 (3 O)", "note": "Its form is shallow in r²SCAN, and may ionise in a larger cell. Its form is of a sort that in HSE06 is almost never as stable as charge +1, except in Ga-rich films with no In.", "r²SCAN": 11.1, "LAK": 11.9, "HSE06": 11.4}, {"member": "cell 2, site 136, Ga 54 (3 O)", "note": "Its form is shallow in r²SCAN, and may ionise in a larger cell. Its form lies over another that a wider search found at its site. Its form is of a sort that in HSE06 is almost never as stable as charge +1, except in Ga-rich films with no In.", "r²SCAN": 9.7, "LAK": 10.2, "HSE06": 10.1}, {"member": "cell 3, site 84, Ga 58 (3 O)", "note": "Its form leaves a lasting rearrangement of the film. Its form lies over another that a wider search found at its site. Its form is of a sort that in HSE06 is almost never as stable as charge +1, except in Ga-rich films with no In.", "r²SCAN": 19.6, "LAK": 21.4, "HSE06": 20.2}, {"member": "cell 4, site 98, Ga 54 (4 O)", "note": "Its form lies over another that a wider search found at its site. Its form is of a sort that in HSE06 is almost never as stable as charge +1, except in Ga-rich films with no In.", "r²SCAN": 8.9, "LAK": 9.7, "HSE06": 9.0}, {"member": "cell 5, site 103, Ga 52 (3 O)", "note": "Its form leaves a lasting rearrangement of the film. Its form is of a sort that in HSE06 is almost never as stable as charge +1, except in Ga-rich films with no In.", "r²SCAN": 16.4, "LAK": 17.3, "HSE06": 16.9}, {"note": "Its form is shallow in r²SCAN, and may ionise in a larger cell. Its form leaves a lasting rearrangement of the film. Its form lies over another that a wider search found at its site. Its form is of a sort that in HSE06 is almost never as stable as charge +1, except in Ga-rich films with no In.", "r²SCAN": 20.1, "LAK": 20.5, "HSE06": 20.5}, {"note": "Its form lies over another that a wider search found at its site. Its form is of a sort that in HSE06 is almost never as stable as charge +1, except in Ga-rich films with no In.", "r²SCAN": 18.2, "LAK": 18.5, "HSE06": 18.7}, {"note": "Its form is shallow in r²SCAN, and may ionise in a larger cell. Its form is of a sort that in HSE06 is almost never as stable as charge +1, except in Ga-rich films with no In.", "r²SCAN": 13.2, "LAK": 14.1, "HSE06": 13.9}], "agreement": {"margin": 0.2, "all methods": {"on_each_member's_sign": {"agree": 9, "disagree": 0}, "on_each_pair's_order": {"agree": 35, "disagree": 1}}, "LAK against r²SCAN": {"on_each_member's_sign": {"agree": 9, "disagree": 0}, "on_each_pair's_order": {"agree": 35, "disagree": 1}, "mean_difference": 0.644, "mean_absolute_difference_as_percent_of_the_mean_size": 4.8, "mean_absolute_difference_in_changes_between_members_as_percent_of_their_mean_size": 9.9}, "HSE06 against r²SCAN": {"on_each_member's_sign": {"agree": 9, "disagree": 0}, "on_each_pair's_order": {"agree": 36, "disagree": 0}, "mean_difference": 0.456, "mean_absolute_difference_as_percent_of_the_mean_size": 2.8, "mean_absolute_difference_in_changes_between_members_as_percent_of_their_mean_size": 3.0}}}, {"quantity": "the size of ⁷¹Ga's C_Q at the nearest metal to an H on metal at charge +1, in MHz", "methods_and_checks": ["Plane-wave PAW DFT in VASP 6.6.1, with the potentials In_d, Ga_d_GW, Zn, O and H, at 450 eV, in a periodic amorphous cell of about 72 metal atoms, made self-consistent at the one k-point (¼, ¼, ¼). Each run begins with a rough one in PBEsol, which in a charged cell gives a BRMIX warning, as it starts from neutral atoms. Every run is a single point at a structure that r²SCAN relaxed in our DFT code, in a cell that a learned potential had quenched. A defect's structure is a minimum from a search about one site. It needn't be the lowest there, nor its charge the stable one. The cell has one defect for about 100 O, and a uniform background cancels any charge. Its O are matched to the perfect film's by the least movement, which also names any vacant site, and a distance from the defect is from the nearest of that site and its H. r²SCAN and LAK are meta-GGAs, and HSE06 is a screened hybrid. A quadrupole coupling, as NMR sees it, is C_Q = eQV_zz/h, where V_zz is the largest principal value in size of the electric field gradient at the nucleus, with the atoms at rest and no spin. η is that tensor's asymmetry, from 0 to 1, and near 1 the sign of C_Q means little. Q is 2.85783 for ²H, −25.58 for ¹⁷O, 772 for ¹¹⁵In, 107 for ⁷¹Ga and 122 for ⁶⁷Zn, in mb (Pyykkö, Mol. Phys. 116, 1328, 2018), the last good to 8%. The cores are frozen, so their polarisation is left out. The atoms described are any H, any hydroxyl's O, the nearest metal to any H on metal and, where electrons are trapped, the nearby metal or pair of metals whose spheres gain most s electrons in r²SCAN. Beside an H, those must also match the metals that hold the electrons in our DFT code. If that leaves no O or no metal, the most changed one is added, which is that within 4 Å whose 1s level the defect moves most, up or down. In, Ga and Zn count as bonded to O within 2.65, 2.35 and 2.5 Å, and to H within 2.45, 2.2 and 2.25, and H to O within 1.3. Against PySCF's r²SCAN with all electrons in 11 small molecules, the gradients at In, Ga and Zn were on average 10 to 12% too small with the usual potentials, and 2 to 4% with semicore ones, which free the next s and p shells. With either they were about 4% too small at O, and 3% too large at H. In four cells of amorphous InGaZnO₄, semicore potentials raised In's by 10%, Ga's by 9% and Zn's by 4%. No value here is corrected for that. In five defects' cells with the usual potentials, a cutoff of 600 eV or four k-points moved an element's in r²SCAN by under 1% on average. No larger cell was tried, and no second code has repeated a film. Against seven measured couplings of Zn, Ga and O in crystalline oxides and hydroxides, r²SCAN's median miss was 20%, which misses our bar of 15%, LAK's 20% and HSE06's 18%. r²SCAN's were 20 to 26% too small at three Ga, 43% at the one Zn, and up to 17% too large at three O. With semicore potentials, which we tried afterwards, its median miss was 18%. We found none at In or H, or in a film."], "members": [{"member": "cell 1, site 134, Ga 53 (4 O and 1 H)", "r²SCAN": 21.6, "LAK": 21.8, "HSE06": 22.6}, {"member": "cell 1, site 140, Ga 51 (3 O and 1 H)", "note": "Its form lies over another that a wider search found at its site.", "r²SCAN": 29.0, "LAK": 29.2, "HSE06": 29.7}, {"member": "cell 3, site 166, Ga 54 (4 O and 1 H)", "r²SCAN": 10.2, "LAK": 10.4, "HSE06": 10.5}, {"member": "cell 5, site 151, Ga 58 (3 O and 1 H)", "r²SCAN": 9.0, "LAK": 8.9, "HSE06": 9.2}, {"r²SCAN": 11.3, "LAK": 11.4, "HSE06": 12.0}]}, {"quantity": "the size of ⁷¹Ga's C_Q at the nearest metal to an H on metal at charge −1 (with two electrons trapped on metals), in MHz", "methods_and_checks": ["Plane-wave PAW DFT in VASP 6.6.1, with the potentials In_d, Ga_d_GW, Zn, O and H, at 450 eV, in a periodic amorphous cell of about 72 metal atoms, made self-consistent at the one k-point (¼, ¼, ¼). Each run begins with a rough one in PBEsol, which in a charged cell gives a BRMIX warning, as it starts from neutral atoms. Every run is a single point at a structure that r²SCAN relaxed in our DFT code, in a cell that a learned potential had quenched. A defect's structure is a minimum from a search about one site. It needn't be the lowest there, nor its charge the stable one. The cell has one defect for about 100 O, and a uniform background cancels any charge. Its O are matched to the perfect film's by the least movement, which also names any vacant site, and a distance from the defect is from the nearest of that site and its H. r²SCAN and LAK are meta-GGAs, and HSE06 is a screened hybrid. A quadrupole coupling, as NMR sees it, is C_Q = eQV_zz/h, where V_zz is the largest principal value in size of the electric field gradient at the nucleus, with the atoms at rest and no spin. η is that tensor's asymmetry, from 0 to 1, and near 1 the sign of C_Q means little. Q is 2.85783 for ²H, −25.58 for ¹⁷O, 772 for ¹¹⁵In, 107 for ⁷¹Ga and 122 for ⁶⁷Zn, in mb (Pyykkö, Mol. Phys. 116, 1328, 2018), the last good to 8%. The cores are frozen, so their polarisation is left out. The atoms described are any H, any hydroxyl's O, the nearest metal to any H on metal and, where electrons are trapped, the nearby metal or pair of metals whose spheres gain most s electrons in r²SCAN. Beside an H, those must also match the metals that hold the electrons in our DFT code. If that leaves no O or no metal, the most changed one is added, which is that within 4 Å whose 1s level the defect moves most, up or down. In, Ga and Zn count as bonded to O within 2.65, 2.35 and 2.5 Å, and to H within 2.45, 2.2 and 2.25, and H to O within 1.3. Against PySCF's r²SCAN with all electrons in 11 small molecules, the gradients at In, Ga and Zn were on average 10 to 12% too small with the usual potentials, and 2 to 4% with semicore ones, which free the next s and p shells. With either they were about 4% too small at O, and 3% too large at H. In four cells of amorphous InGaZnO₄, semicore potentials raised In's by 10%, Ga's by 9% and Zn's by 4%. No value here is corrected for that. In five defects' cells with the usual potentials, a cutoff of 600 eV or four k-points moved an element's in r²SCAN by under 1% on average. No larger cell was tried, and no second code has repeated a film. Against seven measured couplings of Zn, Ga and O in crystalline oxides and hydroxides, r²SCAN's median miss was 20%, which misses our bar of 15%, LAK's 20% and HSE06's 18%. r²SCAN's were 20 to 26% too small at three Ga, 43% at the one Zn, and up to 17% too large at three O. With semicore potentials, which we tried afterwards, its median miss was 18%. We found none at In or H, or in a film."], "members": [{"member": "cell 1, site 134, Ga 54 (4 O and 1 H)", "note": "Its form is shallow in r²SCAN, and may ionise in a larger cell. Its form is of a sort that in HSE06 is almost never as stable as charge +1, except in Ga-rich films with no In. Its form relaxes to another structure in HSE06.", "r²SCAN": 8.5, "LAK": 8.4, "HSE06": 9.1}, {"member": "cell 1, site 140, Ga 50 (4 O and 1 H)", "note": "Its form lies over another that a wider search found at its site. Its form is of a sort that in HSE06 is almost never as stable as charge +1, except in Ga-rich films with no In.", "r²SCAN": 9.1, "LAK": 9.2, "HSE06": 9.5}, {"member": "cell 1, site 140, from a later search, Ga 51 (3 O and 1 H)", "note": "Its form is shallow in r²SCAN, and may ionise in a larger cell. Its form is of a sort that in HSE06 is almost never as stable as charge +1, except in Ga-rich films with no In.", "r²SCAN": 29.7, "LAK": 29.9, "HSE06": 30.5}, {"member": "cell 2, site 167, Ga 56 (3 O and 1 H)", "note": "Its form is shallow in r²SCAN, and may ionise in a larger cell. Its form is of a sort that in HSE06 is almost never as stable as charge +1, except in Ga-rich films with no In.", "r²SCAN": 18.8, "LAK": 18.9, "HSE06": 19.2}], "agreement": {"margin": 0.2, "all methods": {"on_each_member's_sign": {"agree": 4, "disagree": 0}, "on_each_pair's_order": {"agree": 6, "disagree": 0}}, "LAK against r²SCAN": {"on_each_member's_sign": {"agree": 4, "disagree": 0}, "on_each_pair's_order": {"agree": 6, "disagree": 0}, "mean_difference": 0.075, "mean_absolute_difference_as_percent_of_the_mean_size": 0.8, "mean_absolute_difference_in_changes_between_members_as_percent_of_their_mean_size": 1.2}, "HSE06 against r²SCAN": {"on_each_member's_sign": {"agree": 4, "disagree": 0}, "on_each_pair's_order": {"agree": 6, "disagree": 0}, "mean_difference": 0.55, "mean_absolute_difference_as_percent_of_the_mean_size": 3.3, "mean_absolute_difference_in_changes_between_members_as_percent_of_their_mean_size": 1.9}}}, {"quantity": "the size of ²H's C_Q at an H on metal at charge −1 (with two electrons trapped on metals), in MHz", "methods_and_checks": ["Plane-wave PAW DFT in VASP 6.6.1, with the potentials In_d, Ga_d_GW, Zn, O and H, at 450 eV, in a periodic amorphous cell of about 72 metal atoms, made self-consistent at the one k-point (¼, ¼, ¼). Each run begins with a rough one in PBEsol, which in a charged cell gives a BRMIX warning, as it starts from neutral atoms. Every run is a single point at a structure that r²SCAN relaxed in our DFT code, in a cell that a learned potential had quenched. A defect's structure is a minimum from a search about one site. It needn't be the lowest there, nor its charge the stable one. The cell has one defect for about 100 O, and a uniform background cancels any charge. Its O are matched to the perfect film's by the least movement, which also names any vacant site, and a distance from the defect is from the nearest of that site and its H. r²SCAN and LAK are meta-GGAs, and HSE06 is a screened hybrid. A quadrupole coupling, as NMR sees it, is C_Q = eQV_zz/h, where V_zz is the largest principal value in size of the electric field gradient at the nucleus, with the atoms at rest and no spin. η is that tensor's asymmetry, from 0 to 1, and near 1 the sign of C_Q means little. Q is 2.85783 for ²H, −25.58 for ¹⁷O, 772 for ¹¹⁵In, 107 for ⁷¹Ga and 122 for ⁶⁷Zn, in mb (Pyykkö, Mol. Phys. 116, 1328, 2018), the last good to 8%. The cores are frozen, so their polarisation is left out. The atoms described are any H, any hydroxyl's O, the nearest metal to any H on metal and, where electrons are trapped, the nearby metal or pair of metals whose spheres gain most s electrons in r²SCAN. Beside an H, those must also match the metals that hold the electrons in our DFT code. If that leaves no O or no metal, the most changed one is added, which is that within 4 Å whose 1s level the defect moves most, up or down. In, Ga and Zn count as bonded to O within 2.65, 2.35 and 2.5 Å, and to H within 2.45, 2.2 and 2.25, and H to O within 1.3. Against PySCF's r²SCAN with all electrons in 11 small molecules, the gradients at In, Ga and Zn were on average 10 to 12% too small with the usual potentials, and 2 to 4% with semicore ones, which free the next s and p shells. With either they were about 4% too small at O, and 3% too large at H. In four cells of amorphous InGaZnO₄, semicore potentials raised In's by 10%, Ga's by 9% and Zn's by 4%. No value here is corrected for that. In five defects' cells with the usual potentials, a cutoff of 600 eV or four k-points moved an element's in r²SCAN by under 1% on average. No larger cell was tried, and no second code has repeated a film. Against seven measured couplings of Zn, Ga and O in crystalline oxides and hydroxides, r²SCAN's median miss was 20%, which misses our bar of 15%, LAK's 20% and HSE06's 18%. r²SCAN's were 20 to 26% too small at three Ga, 43% at the one Zn, and up to 17% too large at three O. With semicore potentials, which we tried afterwards, its median miss was 18%. We found none at In or H, or in a film."], "members": [{"note": "Its form is shallow in r²SCAN, and may ionise in a larger cell. Its form is of a sort that in HSE06 is almost never as stable as charge +1, except in Ga-rich films with no In. Its form relaxes to another structure in HSE06.", "r²SCAN": 0.074, "LAK": 0.076, "HSE06": 0.076}, {"note": "Its form lies over another that a wider search found at its site. Its form is of a sort that in HSE06 is almost never as stable as charge +1, except in Ga-rich films with no In.", "r²SCAN": 0.071, "LAK": 0.073, "HSE06": 0.073}, {"note": "Its form is shallow in r²SCAN, and may ionise in a larger cell. Its form is of a sort that in HSE06 is almost never as stable as charge +1, except in Ga-rich films with no In.", "r²SCAN": 0.077, "LAK": 0.08, "HSE06": 0.078}, {"note": "Its form is shallow in r²SCAN, and may ionise in a larger cell. Its form lies over another that a wider search found at its site. Its form is of a sort that in HSE06 is almost never as stable as charge +1, except in Ga-rich films with no In.", "r²SCAN": 0.029, "LAK": 0.03, "HSE06": 0.03}, {"note": "Its form is shallow in r²SCAN, and may ionise in a larger cell. Its form leaves a lasting rearrangement of the film. Its form is of a sort that in HSE06 is almost never as stable as charge +1, except in Ga-rich films with no In. Its form relaxes to another structure in HSE06.", "r²SCAN": 0.058, "LAK": 0.06, "HSE06": 0.06}, {"note": "Its form is shallow in r²SCAN, and may ionise in a larger cell. Its form lies over another that a wider search found at its site. Its form is of a sort that in HSE06 is almost never as stable as charge +1, except in Ga-rich films with no In.", "r²SCAN": 0.061, "LAK": 0.063, "HSE06": 0.063}, {"note": "Its form is shallow in r²SCAN, and may ionise in a larger cell. Its form is of a sort that in HSE06 is almost never as stable as charge +1, except in Ga-rich films with no In.", "r²SCAN": 0.095, "LAK": 0.099, "HSE06": 0.096}, {"note": "Its form is shallow in r²SCAN, and may ionise in a larger cell. Its form lies over another that a wider search found at its site. Its form is of a sort that in HSE06 is almost never as stable as charge +1, except in Ga-rich films with no In.", "r²SCAN": 0.051, "LAK": 0.053, "HSE06": 0.053}, {"note": "Its form leaves a lasting rearrangement of the film. Its form lies over another that a wider search found at its site. Its form is of a sort that in HSE06 is almost never as stable as charge +1, except in Ga-rich films with no In.", "r²SCAN": 0.06, "LAK": 0.063, "HSE06": 0.061}, {"note": "Its form is shallow in r²SCAN, and may ionise in a larger cell. Its form leaves a lasting rearrangement of the film. Its form lies over another that a wider search found at its site. Its form is of a sort that in HSE06 is almost never as stable as charge +1, except in Ga-rich films with no In.", "r²SCAN": 0.027, "LAK": 0.029, "HSE06": 0.029}, {"note": "Its form is shallow in r²SCAN, and may ionise in a larger cell. Its form is of a sort that in HSE06 is almost never as stable as charge +1, except in Ga-rich films with no In.", "r²SCAN": 0.063, "LAK": 0.065, "HSE06": 0.064}, {"note": "Its form is shallow in r²SCAN, and may ionise in a larger cell. Its form lies over another that a wider search found at its site. Its form is of a sort that in HSE06 is almost never as stable as charge +1, except in Ga-rich films with no In.", "r²SCAN": 0.051, "LAK": 0.053, "HSE06": 0.054}, {"note": "Its form lies over another that a wider search found at its site. Its form is of a sort that in HSE06 is almost never as stable as charge +1, except in Ga-rich films with no In.", "r²SCAN": 0.068, "LAK": 0.069, "HSE06": 0.07}, {"note": "Its form leaves a lasting rearrangement of the film. Its form is of a sort that in HSE06 is almost never as stable as charge +1, except in Ga-rich films with no In.", "r²SCAN": 0.041}, {"note": "Its form is shallow in r²SCAN, and may ionise in a larger cell. Its form lies over another that a wider search found at its site. Its form is of a sort that in HSE06 is almost never as stable as charge +1, except in Ga-rich films with no In.", "r²SCAN": 0.062, "LAK": 0.065, "HSE06": 0.064}, {"note": "Its form is shallow in r²SCAN, and may ionise in a larger cell. Its form is of a sort that in HSE06 is almost never as stable as charge +1, except in Ga-rich films with no In.", "r²SCAN": 0.048, "LAK": 0.05, "HSE06": 0.049}, {"note": "Its form is shallow in r²SCAN, and may ionise in a larger cell. Its form leaves a lasting rearrangement of the film. Its form lies over another that a wider search found at its site. Its form is of a sort that in HSE06 is almost never as stable as charge +1, except in Ga-rich films with no In.", "r²SCAN": 0.066, "LAK": 0.069, "HSE06": 0.066}, {"note": "Its form lies over another that a wider search found at its site. Its form is of a sort that in HSE06 is almost never as stable as charge +1, except in Ga-rich films with no In.", "r²SCAN": 0.084, "LAK": 0.086, "HSE06": 0.087}, {"note": "Its form is shallow in r²SCAN, and may ionise in a larger cell. Its form is of a sort that in HSE06 is almost never as stable as charge +1, except in Ga-rich films with no In.", "r²SCAN": 0.049, "LAK": 0.051, "HSE06": 0.051}, {"note": "Its form leaves a lasting rearrangement of the film. Its form lies over another that a wider search found at its site. Its form is of a sort that in HSE06 is almost never as stable as charge +1, except in Ga-rich films with no In.", "r²SCAN": 0.081, "LAK": 0.084, "HSE06": 0.083}, {"note": "Its form is shallow in r²SCAN, and may ionise in a larger cell. Its form is of a sort that in HSE06 is almost never as stable as charge +1, except in Ga-rich films with no In.", "r²SCAN": 0.056, "LAK": 0.059, "HSE06": 0.057}, {"note": "Its form lies over another that a wider search found at its site. Its form is of a sort that in HSE06 is almost never as stable as charge +1, except in Ga-rich films with no In.", "r²SCAN": 0.059, "LAK": 0.061, "HSE06": 0.06}, {"note": "Its form is shallow in r²SCAN, and may ionise in a larger cell. Its form is of a sort that in HSE06 is almost never as stable as charge +1, except in Ga-rich films with no In.", "r²SCAN": 0.034, "LAK": 0.036, "HSE06": 0.035}]}, {"quantity": "the size of ²H's C_Q at an H on metal at charge +1, in MHz", "methods_and_checks": ["Plane-wave PAW DFT in VASP 6.6.1, with the potentials In_d, Ga_d_GW, Zn, O and H, at 450 eV, in a periodic amorphous cell of about 72 metal atoms, made self-consistent at the one k-point (¼, ¼, ¼). Each run begins with a rough one in PBEsol, which in a charged cell gives a BRMIX warning, as it starts from neutral atoms. Every run is a single point at a structure that r²SCAN relaxed in our DFT code, in a cell that a learned potential had quenched. A defect's structure is a minimum from a search about one site. It needn't be the lowest there, nor its charge the stable one. The cell has one defect for about 100 O, and a uniform background cancels any charge. Its O are matched to the perfect film's by the least movement, which also names any vacant site, and a distance from the defect is from the nearest of that site and its H. r²SCAN and LAK are meta-GGAs, and HSE06 is a screened hybrid. A quadrupole coupling, as NMR sees it, is C_Q = eQV_zz/h, where V_zz is the largest principal value in size of the electric field gradient at the nucleus, with the atoms at rest and no spin. η is that tensor's asymmetry, from 0 to 1, and near 1 the sign of C_Q means little. Q is 2.85783 for ²H, −25.58 for ¹⁷O, 772 for ¹¹⁵In, 107 for ⁷¹Ga and 122 for ⁶⁷Zn, in mb (Pyykkö, Mol. Phys. 116, 1328, 2018), the last good to 8%. The cores are frozen, so their polarisation is left out. The atoms described are any H, any hydroxyl's O, the nearest metal to any H on metal and, where electrons are trapped, the nearby metal or pair of metals whose spheres gain most s electrons in r²SCAN. Beside an H, those must also match the metals that hold the electrons in our DFT code. If that leaves no O or no metal, the most changed one is added, which is that within 4 Å whose 1s level the defect moves most, up or down. In, Ga and Zn count as bonded to O within 2.65, 2.35 and 2.5 Å, and to H within 2.45, 2.2 and 2.25, and H to O within 1.3. Against PySCF's r²SCAN with all electrons in 11 small molecules, the gradients at In, Ga and Zn were on average 10 to 12% too small with the usual potentials, and 2 to 4% with semicore ones, which free the next s and p shells. With either they were about 4% too small at O, and 3% too large at H. In four cells of amorphous InGaZnO₄, semicore potentials raised In's by 10%, Ga's by 9% and Zn's by 4%. No value here is corrected for that. In five defects' cells with the usual potentials, a cutoff of 600 eV or four k-points moved an element's in r²SCAN by under 1% on average. No larger cell was tried, and no second code has repeated a film. Against seven measured couplings of Zn, Ga and O in crystalline oxides and hydroxides, r²SCAN's median miss was 20%, which misses our bar of 15%, LAK's 20% and HSE06's 18%. r²SCAN's were 20 to 26% too small at three Ga, 43% at the one Zn, and up to 17% too large at three O. With semicore potentials, which we tried afterwards, its median miss was 18%. We found none at In or H, or in a film."], "members": [{"r²SCAN": 0.055, "LAK": 0.056, "HSE06": 0.057}, {"note": "Its form lies over another that a wider search found at its site.", "r²SCAN": 0.069, "LAK": 0.072, "HSE06": 0.07}, {"r²SCAN": 0.051, "LAK": 0.053, "HSE06": 0.052}, {"r²SCAN": 0.054, "LAK": 0.056, "HSE06": 0.055}, {"note": "Its form leaves a lasting rearrangement of the film.", "r²SCAN": 0.077, "LAK": 0.08, "HSE06": 0.08}, {"r²SCAN": 0.024, "LAK": 0.025, "HSE06": 0.025}, {"r²SCAN": 0.033, "LAK": 0.034, "HSE06": 0.034}, {"r²SCAN": 0.026, "LAK": 0.027, "HSE06": 0.027}, {"r²SCAN": 0.022, "LAK": 0.023, "HSE06": 0.023}, {"r²SCAN": 0.015, "LAK": 0.016, "HSE06": 0.016}, {"r²SCAN": 0.049, "LAK": 0.052, "HSE06": 0.05}, {"r²SCAN": 0.036, "LAK": 0.037, "HSE06": 0.037}, {"r²SCAN": 0.027, "LAK": 0.028, "HSE06": 0.028}, {"r²SCAN": 0.068, "LAK": 0.071, "HSE06": 0.068}, {"r²SCAN": 0.048, "LAK": 0.051, "HSE06": 0.05}, {"r²SCAN": 0.038, "LAK": 0.04, "HSE06": 0.039}, {"r²SCAN": 0.068, "LAK": 0.071, "HSE06": 0.07}, {"r²SCAN": 0.029, "LAK": 0.03, "HSE06": 0.03}, {"r²SCAN": 0.038, "LAK": 0.04, "HSE06": 0.039}, {"r²SCAN": 0.027, "LAK": 0.028, "HSE06": 0.028}]}, {"quantity": "the size of ¹¹⁵In's C_Q at a metal with a share of the trapped electrons at charge −1 (with two electrons trapped on metals), in MHz", "methods_and_checks": ["Plane-wave PAW DFT in VASP 6.6.1, with the potentials In_d, Ga_d_GW, Zn, O and H, at 450 eV, in a periodic amorphous cell of about 72 metal atoms, made self-consistent at the one k-point (¼, ¼, ¼). Each run begins with a rough one in PBEsol, which in a charged cell gives a BRMIX warning, as it starts from neutral atoms. Every run is a single point at a structure that r²SCAN relaxed in our DFT code, in a cell that a learned potential had quenched. A defect's structure is a minimum from a search about one site. It needn't be the lowest there, nor its charge the stable one. The cell has one defect for about 100 O, and a uniform background cancels any charge. Its O are matched to the perfect film's by the least movement, which also names any vacant site, and a distance from the defect is from the nearest of that site and its H. r²SCAN and LAK are meta-GGAs, and HSE06 is a screened hybrid. A quadrupole coupling, as NMR sees it, is C_Q = eQV_zz/h, where V_zz is the largest principal value in size of the electric field gradient at the nucleus, with the atoms at rest and no spin. η is that tensor's asymmetry, from 0 to 1, and near 1 the sign of C_Q means little. Q is 2.85783 for ²H, −25.58 for ¹⁷O, 772 for ¹¹⁵In, 107 for ⁷¹Ga and 122 for ⁶⁷Zn, in mb (Pyykkö, Mol. Phys. 116, 1328, 2018), the last good to 8%. The cores are frozen, so their polarisation is left out. The atoms described are any H, any hydroxyl's O, the nearest metal to any H on metal and, where electrons are trapped, the nearby metal or pair of metals whose spheres gain most s electrons in r²SCAN. Beside an H, those must also match the metals that hold the electrons in our DFT code. If that leaves no O or no metal, the most changed one is added, which is that within 4 Å whose 1s level the defect moves most, up or down. In, Ga and Zn count as bonded to O within 2.65, 2.35 and 2.5 Å, and to H within 2.45, 2.2 and 2.25, and H to O within 1.3. Against PySCF's r²SCAN with all electrons in 11 small molecules, the gradients at In, Ga and Zn were on average 10 to 12% too small with the usual potentials, and 2 to 4% with semicore ones, which free the next s and p shells. With either they were about 4% too small at O, and 3% too large at H. In four cells of amorphous InGaZnO₄, semicore potentials raised In's by 10%, Ga's by 9% and Zn's by 4%. No value here is corrected for that. In five defects' cells with the usual potentials, a cutoff of 600 eV or four k-points moved an element's in r²SCAN by under 1% on average. No larger cell was tried, and no second code has repeated a film. Against seven measured couplings of Zn, Ga and O in crystalline oxides and hydroxides, r²SCAN's median miss was 20%, which misses our bar of 15%, LAK's 20% and HSE06's 18%. r²SCAN's were 20 to 26% too small at three Ga, 43% at the one Zn, and up to 17% too large at three O. With semicore potentials, which we tried afterwards, its median miss was 18%. We found none at In or H, or in a film."], "members": [{"member": "cell 1, site 134, In 44 (4 O)", "note": "Its form is shallow in r²SCAN, and may ionise in a larger cell. Its form is of a sort that in HSE06 is almost never as stable as charge +1, except in Ga-rich films with no In. Its form relaxes to another structure in HSE06.", "r²SCAN": 226.0, "LAK": 248.0, "HSE06": 249.0}, {"member": "cell 1, site 140, In 9 (3 O)", "note": "Its form lies over another that a wider search found at its site. Its form is of a sort that in HSE06 is almost never as stable as charge +1, except in Ga-rich films with no In.", "r²SCAN": 302.0, "LAK": 314.0, "HSE06": 323.0}, {"member": "cell 1, site 140, from a later search, In 5 (4 O)", "note": "Its form is shallow in r²SCAN, and may ionise in a larger cell. Its form is of a sort that in HSE06 is almost never as stable as charge +1, except in Ga-rich films with no In.", "r²SCAN": 262.0, "LAK": 276.0, "HSE06": 280.0}, {"member": "cell 1, site 98, In 0 (4 O and 1 H)", "note": "Its form is shallow in r²SCAN, and may ionise in a larger cell. Its form lies over another that a wider search found at its site. Its form is of a sort that in HSE06 is almost never as stable as charge +1, except in Ga-rich films with no In.", "r²SCAN": 109.0, "LAK": 116.0, "HSE06": 117.0}, {"member": "cell 1, site 98, In 1 (3 O)", "note": "Its form is shallow in r²SCAN, and may ionise in a larger cell. Its form lies over another that a wider search found at its site. Its form is of a sort that in HSE06 is almost never as stable as charge +1, except in Ga-rich films with no In.", "r²SCAN": 109.0, "LAK": 119.0, "HSE06": 119.0}, {"member": "cell 1, site 98, from a later search, In 23 (4 O)", "note": "Its form is shallow in r²SCAN, and may ionise in a larger cell. Its form leaves a lasting rearrangement of the film. Its form is of a sort that in HSE06 is almost never as stable as charge +1, except in Ga-rich films with no In. Its form relaxes to another structure in HSE06.", "r²SCAN": 170.0, "LAK": 168.0, "HSE06": 177.0}, {"member": "cell 1, site 98, from a later search, In 7 (4 O and 1 H)", "note": "Its form is shallow in r²SCAN, and may ionise in a larger cell. Its form leaves a lasting rearrangement of the film. Its form is of a sort that in HSE06 is almost never as stable as charge +1, except in Ga-rich films with no In. Its form relaxes to another structure in HSE06.", "r²SCAN": 211.0, "LAK": 204.0, "HSE06": 216.0}, {"member": "cell 2, site 136, In 35 (5 O)", "note": "Its form is shallow in r²SCAN, and may ionise in a larger cell. Its form lies over another that a wider search found at its site. Its form is of a sort that in HSE06 is almost never as stable as charge +1, except in Ga-rich films with no In.", "r²SCAN": 129.0, "LAK": 129.0, "HSE06": 139.0}, {"member": "cell 2, site 167, In 45 (4 O)", "note": "Its form is shallow in r²SCAN, and may ionise in a larger cell. Its form is of a sort that in HSE06 is almost never as stable as charge +1, except in Ga-rich films with no In.", "r²SCAN": 186.0, "LAK": 198.0, "HSE06": 200.0}, {"member": "cell 3, site 165, In 12 (4 O)", "note": "Its form is shallow in r²SCAN, and may ionise in a larger cell. Its form lies over another that a wider search found at its site. Its form is of a sort that in HSE06 is almost never as stable as charge +1, except in Ga-rich films with no In.", "r²SCAN": 249.0, "LAK": 255.0, "HSE06": 263.0}, {"member": "cell 3, site 165, In 2 (4 O)", "note": "Its form is shallow in r²SCAN, and may ionise in a larger cell. Its form lies over another that a wider search found at its site. Its form is of a sort that in HSE06 is almost never as stable as charge +1, except in Ga-rich films with no In.", "r²SCAN": 265.0, "LAK": 279.0, "HSE06": 285.0}, {"member": "cell 3, site 84, In 16 (3 O)", "note": "Its form leaves a lasting rearrangement of the film. Its form lies over another that a wider search found at its site. Its form is of a sort that in HSE06 is almost never as stable as charge +1, except in Ga-rich films with no In.", "r²SCAN": 171.0, "LAK": 177.0, "HSE06": 181.0}, {"member": "cell 4, site 133, In 16 (4 O)", "note": "Its form is shallow in r²SCAN, and may ionise in a larger cell. Its form leaves a lasting rearrangement of the film. Its form lies over another that a wider search found at its site. Its form is of a sort that in HSE06 is almost never as stable as charge +1, except in Ga-rich films with no In.", "r²SCAN": 338.0, "LAK": 353.0, "HSE06": 361.0}, {"member": "cell 4, site 133, In 28 (5 O)", "note": "Its form is shallow in r²SCAN, and may ionise in a larger cell. Its form leaves a lasting rearrangement of the film. Its form lies over another that a wider search found at its site. Its form is of a sort that in HSE06 is almost never as stable as charge +1, except in Ga-rich films with no In.", "r²SCAN": 255.0, "LAK": 259.0, "HSE06": 269.0}, {"member": "cell 4, site 133, from a later search, In 9 (4 O)", "note": "Its form is shallow in r²SCAN, and may ionise in a larger cell. Its form is of a sort that in HSE06 is almost never as stable as charge +1, except in Ga-rich films with no In.", "r²SCAN": 229.0, "LAK": 235.0, "HSE06": 246.0}, {"member": "cell 4, site 168, In 0 (4 O)", "note": "Its form is shallow in r²SCAN, and may ionise in a larger cell. Its form lies over another that a wider search found at its site. Its form is of a sort that in HSE06 is almost never as stable as charge +1, except in Ga-rich films with no In.", "r²SCAN": 258.0, "LAK": 268.0, "HSE06": 274.0}, {"member": "cell 4, site 98, In 3 (5 O)", "note": "Its form lies over another that a wider search found at its site. Its form is of a sort that in HSE06 is almost never as stable as charge +1, except in Ga-rich films with no In.", "r²SCAN": 190.0, "LAK": 205.0, "HSE06": 205.0}, {"member": "cell 5, site 103, In 29 (4 O)", "note": "Its form leaves a lasting rearrangement of the film. Its form is of a sort that in HSE06 is almost never as stable as charge +1, except in Ga-rich films with no In.", "r²SCAN": 283.0, "LAK": 295.0, "HSE06": 306.0}, {"member": "cell 5, site 165, In 17 (3 O and 1 H)", "note": "Its form is shallow in r²SCAN, and may ionise in a larger cell. Its form lies over another that a wider search found at its site. Its form is of a sort that in HSE06 is almost never as stable as charge +1, except in Ga-rich films with no In.", "r²SCAN": 265.0, "LAK": 272.0, "HSE06": 283.0}, {"member": "cell 5, site 165, In 43 (4 O)", "note": "Its form is shallow in r²SCAN, and may ionise in a larger cell. Its form lies over another that a wider search found at its site. Its form is of a sort that in HSE06 is almost never as stable as charge +1, except in Ga-rich films with no In.", "r²SCAN": 300.0, "LAK": 305.0, "HSE06": 316.0}, {"member": "cell 5, site 165, from a later search, In 17 (4 O and 1 H)", "note": "Its form is shallow in r²SCAN, and may ionise in a larger cell. Its form is of a sort that in HSE06 is almost never as stable as charge +1, except in Ga-rich films with no In.", "r²SCAN": 262.0, "LAK": 258.0, "HSE06": 273.0}, {"member": "cell 5, site 165, from a later search, In 20 (4 O)", "note": "Its form is shallow in r²SCAN, and may ionise in a larger cell. Its form is of a sort that in HSE06 is almost never as stable as charge +1, except in Ga-rich films with no In.", "r²SCAN": 241.0, "LAK": 262.0, "HSE06": 260.0}, {"note": "Its form is shallow in r²SCAN, and may ionise in a larger cell. Its form leaves a lasting rearrangement of the film. Its form lies over another that a wider search found at its site. Its form is of a sort that in HSE06 is almost never as stable as charge +1, except in Ga-rich films with no In.", "r²SCAN": 259.0, "LAK": 265.0, "HSE06": 276.0}, {"note": "Its form lies over another that a wider search found at its site. Its form is of a sort that in HSE06 is almost never as stable as charge +1, except in Ga-rich films with no In.", "r²SCAN": 228.0, "LAK": 242.0, "HSE06": 243.0}, {"member": "cell 6, site 86, In 13 (4 O)", "note": "Its form is shallow in r²SCAN, and may ionise in a larger cell. Its form is of a sort that in HSE06 is almost never as stable as charge +1, except in Ga-rich films with no In.", "r²SCAN": 344.0, "LAK": 360.0, "HSE06": 372.0}, {"member": "cell 6, site 86, In 46 (4 O)", "note": "Its form is shallow in r²SCAN, and may ionise in a larger cell. Its form is of a sort that in HSE06 is almost never as stable as charge +1, except in Ga-rich films with no In.", "r²SCAN": 256.0, "LAK": 269.0, "HSE06": 274.0}, {"member": "cell 7, site 106, In 18 (5 O)", "note": "Its form leaves a lasting rearrangement of the film. Its form lies over another that a wider search found at its site. Its form is of a sort that in HSE06 is almost never as stable as charge +1, except in Ga-rich films with no In.", "r²SCAN": 228.0, "LAK": 232.0, "HSE06": 240.0}, {"member": "cell 7, site 106, In 19 (2 O and 1 H)", "note": "Its form leaves a lasting rearrangement of the film. Its form lies over another that a wider search found at its site. Its form is of a sort that in HSE06 is almost never as stable as charge +1, except in Ga-rich films with no In.", "r²SCAN": 304.0, "LAK": 318.0, "HSE06": 323.0}, {"note": "Its form is shallow in r²SCAN, and may ionise in a larger cell. Its form is of a sort that in HSE06 is almost never as stable as charge +1, except in Ga-rich films with no In.", "r²SCAN": 175.0, "LAK": 181.0, "HSE06": 188.0}, {"member": "cell 7, site 169, In 29 (3 O)", "note": "Its form lies over another that a wider search found at its site. Its form is of a sort that in HSE06 is almost never as stable as charge +1, except in Ga-rich films with no In.", "r²SCAN": 277.0, "LAK": 294.0, "HSE06": 296.0}, {"member": "cell 7, site 169, In 45 (4 O)", "note": "Its form lies over another that a wider search found at its site. Its form is of a sort that in HSE06 is almost never as stable as charge +1, except in Ga-rich films with no In.", "r²SCAN": 200.0, "LAK": 193.0, "HSE06": 212.0}, {"member": "cell 7, site 169, from a later search, In 1 (4 O and 1 H)", "note": "Its form is shallow in r²SCAN, and may ionise in a larger cell. Its form is of a sort that in HSE06 is almost never as stable as charge +1, except in Ga-rich films with no In.", "r²SCAN": 188.0, "LAK": 200.0, "HSE06": 203.0}, {"member": "cell 7, site 169, from a later search, In 45 (3 O)", "note": "Its form is shallow in r²SCAN, and may ionise in a larger cell. Its form is of a sort that in HSE06 is almost never as stable as charge +1, except in Ga-rich films with no In.", "r²SCAN": 405.0, "LAK": 415.0, "HSE06": 430.0}], "agreement": {"margin": 2.0, "all methods": {"on_each_member's_sign": {"agree": 33, "disagree": 0}, "on_each_pair's_order": {"agree": 497, "disagree": 13, "too_close_to_tell": 18}}, "LAK against r²SCAN": {"on_each_member's_sign": {"agree": 33, "disagree": 0}, "on_each_pair's_order": {"agree": 497, "disagree": 12, "too_close_to_tell": 19}, "mean_difference": 8.79, "mean_absolute_difference_as_percent_of_the_mean_size": 4.2, "mean_absolute_difference_in_changes_between_members_as_percent_of_their_mean_size": 11.0}, "HSE06 against r²SCAN": {"on_each_member's_sign": {"agree": 33, "disagree": 0}, "on_each_pair's_order": {"agree": 507, "disagree": 2, "too_close_to_tell": 19}, "mean_difference": 15.9, "mean_absolute_difference_as_percent_of_the_mean_size": 6.7, "mean_absolute_difference_in_changes_between_members_as_percent_of_their_mean_size": 8.3}}}, {"quantity": "the size of ¹⁷O's C_Q at the most changed O within 4 Å at charge +1, in MHz", "methods_and_checks": ["Plane-wave PAW DFT in VASP 6.6.1, with the potentials In_d, Ga_d_GW, Zn, O and H, at 450 eV, in a periodic amorphous cell of about 72 metal atoms, made self-consistent at the one k-point (¼, ¼, ¼). Each run begins with a rough one in PBEsol, which in a charged cell gives a BRMIX warning, as it starts from neutral atoms. Every run is a single point at a structure that r²SCAN relaxed in our DFT code, in a cell that a learned potential had quenched. A defect's structure is a minimum from a search about one site. It needn't be the lowest there, nor its charge the stable one. The cell has one defect for about 100 O, and a uniform background cancels any charge. Its O are matched to the perfect film's by the least movement, which also names any vacant site, and a distance from the defect is from the nearest of that site and its H. r²SCAN and LAK are meta-GGAs, and HSE06 is a screened hybrid. A quadrupole coupling, as NMR sees it, is C_Q = eQV_zz/h, where V_zz is the largest principal value in size of the electric field gradient at the nucleus, with the atoms at rest and no spin. η is that tensor's asymmetry, from 0 to 1, and near 1 the sign of C_Q means little. Q is 2.85783 for ²H, −25.58 for ¹⁷O, 772 for ¹¹⁵In, 107 for ⁷¹Ga and 122 for ⁶⁷Zn, in mb (Pyykkö, Mol. Phys. 116, 1328, 2018), the last good to 8%. The cores are frozen, so their polarisation is left out. The atoms described are any H, any hydroxyl's O, the nearest metal to any H on metal and, where electrons are trapped, the nearby metal or pair of metals whose spheres gain most s electrons in r²SCAN. Beside an H, those must also match the metals that hold the electrons in our DFT code. If that leaves no O or no metal, the most changed one is added, which is that within 4 Å whose 1s level the defect moves most, up or down. In, Ga and Zn count as bonded to O within 2.65, 2.35 and 2.5 Å, and to H within 2.45, 2.2 and 2.25, and H to O within 1.3. Against PySCF's r²SCAN with all electrons in 11 small molecules, the gradients at In, Ga and Zn were on average 10 to 12% too small with the usual potentials, and 2 to 4% with semicore ones, which free the next s and p shells. With either they were about 4% too small at O, and 3% too large at H. In four cells of amorphous InGaZnO₄, semicore potentials raised In's by 10%, Ga's by 9% and Zn's by 4%. No value here is corrected for that. In five defects' cells with the usual potentials, a cutoff of 600 eV or four k-points moved an element's in r²SCAN by under 1% on average. No larger cell was tried, and no second code has repeated a film. Against seven measured couplings of Zn, Ga and O in crystalline oxides and hydroxides, r²SCAN's median miss was 20%, which misses our bar of 15%, LAK's 20% and HSE06's 18%. r²SCAN's were 20 to 26% too small at three Ga, 43% at the one Zn, and up to 17% too large at three O. With semicore potentials, which we tried afterwards, its median miss was 18%. We found none at In or H, or in a film."], "members": [{"member": "cell 1, site 134, O 120 (In3)", "r²SCAN": 4.67, "LAK": 4.32, "HSE06": 4.94}, {"member": "cell 1, site 140, O 161 (Ga2Zn)", "note": "Its form lies over another that a wider search found at its site.", "r²SCAN": 5.23, "LAK": 4.79, "HSE06": 5.44}, {"member": "cell 1, site 98, O 129 (In4)", "r²SCAN": 1.93, "LAK": 1.82, "HSE06": 2.09}, {"member": "cell 2, site 136, O 126 (In4)", "LAK": 1.64, "HSE06": 1.83}, {"member": "cell 2, site 167, O 88 (In2Ga)", "note": "Its form leaves a lasting rearrangement of the film.", "r²SCAN": 3.85, "LAK": 3.66, "HSE06": 4.0}, {"member": "cell 2, site 171, O 161 (In2GaZn)", "r²SCAN": 2.94, "LAK": 2.85, "HSE06": 2.98}, {"member": "cell 3, site 165, O 88 (In3Zn)", "r²SCAN": 2.59, "LAK": 2.38, "HSE06": 2.79}, {"member": "cell 3, site 166, O 108 (In2GaZn)", "r²SCAN": 3.34, "LAK": 3.14, "HSE06": 3.47}, {"member": "cell 3, site 84, O 146 (In2Ga)", "r²SCAN": 5.41, "LAK": 5.01, "HSE06": 5.65}, {"member": "cell 4, site 133, O 100 (In3Zn)", "r²SCAN": 3.0, "LAK": 2.85, "HSE06": 3.1}, {"member": "cell 4, site 168, O 80 (In3Ga)", "r²SCAN": 2.85, "LAK": 2.67, "HSE06": 3.03}, {"member": "cell 4, site 98, O 133 (In3)", "r²SCAN": 2.67, "LAK": 2.42, "HSE06": 2.89}, {"member": "cell 5, site 103, O 111 (In3Zn)", "r²SCAN": 0.75, "LAK": 0.72, "HSE06": 0.85}, {"member": "cell 5, site 151, O 144 (In2Ga)", "r²SCAN": 4.9, "LAK": 4.38, "HSE06": 5.23}, {"member": "cell 5, site 165, O 140 (In4)", "r²SCAN": 2.54, "LAK": 2.52, "HSE06": 2.58}, {"member": "cell 6, site 170, O 127 (In3)", "r²SCAN": 5.28, "LAK": 4.84, "HSE06": 5.6}, {"r²SCAN": 5.6, "LAK": 5.23, "HSE06": 5.84}, {"member": "cell 6, site 86, O 162 (InGaZn2)", "r²SCAN": 3.92, "LAK": 3.83, "HSE06": 3.98}, {"member": "cell 7, site 106, O 135 (In4)", "r²SCAN": 1.93, "LAK": 1.86, "HSE06": 1.98}, {"HSE06": 2.0}, {"member": "cell 7, site 169, O 151 (In2Zn)", "r²SCAN": 5.96, "LAK": 5.55, "HSE06": 6.23}]}, {"quantity": "the size of ¹⁷O's C_Q at the most changed O within 4 Å at charge −1 (with two electrons trapped on metals), in MHz", "methods_and_checks": ["Plane-wave PAW DFT in VASP 6.6.1, with the potentials In_d, Ga_d_GW, Zn, O and H, at 450 eV, in a periodic amorphous cell of about 72 metal atoms, made self-consistent at the one k-point (¼, ¼, ¼). Each run begins with a rough one in PBEsol, which in a charged cell gives a BRMIX warning, as it starts from neutral atoms. Every run is a single point at a structure that r²SCAN relaxed in our DFT code, in a cell that a learned potential had quenched. A defect's structure is a minimum from a search about one site. It needn't be the lowest there, nor its charge the stable one. The cell has one defect for about 100 O, and a uniform background cancels any charge. Its O are matched to the perfect film's by the least movement, which also names any vacant site, and a distance from the defect is from the nearest of that site and its H. r²SCAN and LAK are meta-GGAs, and HSE06 is a screened hybrid. A quadrupole coupling, as NMR sees it, is C_Q = eQV_zz/h, where V_zz is the largest principal value in size of the electric field gradient at the nucleus, with the atoms at rest and no spin. η is that tensor's asymmetry, from 0 to 1, and near 1 the sign of C_Q means little. Q is 2.85783 for ²H, −25.58 for ¹⁷O, 772 for ¹¹⁵In, 107 for ⁷¹Ga and 122 for ⁶⁷Zn, in mb (Pyykkö, Mol. Phys. 116, 1328, 2018), the last good to 8%. The cores are frozen, so their polarisation is left out. The atoms described are any H, any hydroxyl's O, the nearest metal to any H on metal and, where electrons are trapped, the nearby metal or pair of metals whose spheres gain most s electrons in r²SCAN. Beside an H, those must also match the metals that hold the electrons in our DFT code. If that leaves no O or no metal, the most changed one is added, which is that within 4 Å whose 1s level the defect moves most, up or down. In, Ga and Zn count as bonded to O within 2.65, 2.35 and 2.5 Å, and to H within 2.45, 2.2 and 2.25, and H to O within 1.3. Against PySCF's r²SCAN with all electrons in 11 small molecules, the gradients at In, Ga and Zn were on average 10 to 12% too small with the usual potentials, and 2 to 4% with semicore ones, which free the next s and p shells. With either they were about 4% too small at O, and 3% too large at H. In four cells of amorphous InGaZnO₄, semicore potentials raised In's by 10%, Ga's by 9% and Zn's by 4%. No value here is corrected for that. In five defects' cells with the usual potentials, a cutoff of 600 eV or four k-points moved an element's in r²SCAN by under 1% on average. No larger cell was tried, and no second code has repeated a film. Against seven measured couplings of Zn, Ga and O in crystalline oxides and hydroxides, r²SCAN's median miss was 20%, which misses our bar of 15%, LAK's 20% and HSE06's 18%. r²SCAN's were 20 to 26% too small at three Ga, 43% at the one Zn, and up to 17% too large at three O. With semicore potentials, which we tried afterwards, its median miss was 18%. We found none at In or H, or in a film."], "members": [{"member": "cell 1, site 134, O 131 (In3Zn)", "note": "Its form is shallow in r²SCAN, and may ionise in a larger cell. Its form is of a sort that in HSE06 is almost never as stable as charge +1, except in Ga-rich films with no In. Its form relaxes to another structure in HSE06.", "r²SCAN": 4.55, "LAK": 4.29, "HSE06": 4.67}, {"member": "cell 1, site 140, O 159 (In3Ga)", "note": "Its form lies over another that a wider search found at its site. Its form is of a sort that in HSE06 is almost never as stable as charge +1, except in Ga-rich films with no In.", "r²SCAN": 2.14, "LAK": 2.04, "HSE06": 2.21}, {"member": "cell 1, site 140, from a later search, O 97 (In4)", "note": "Its form is shallow in r²SCAN, and may ionise in a larger cell. Its form is of a sort that in HSE06 is almost never as stable as charge +1, except in Ga-rich films with no In.", "r²SCAN": 1.76, "LAK": 1.59, "HSE06": 1.92}, {"member": "cell 1, site 98, O 129 (In4)", "note": "Its form is shallow in r²SCAN, and may ionise in a larger cell. Its form lies over another that a wider search found at its site. Its form is of a sort that in HSE06 is almost never as stable as charge +1, except in Ga-rich films with no In.", "r²SCAN": 2.14, "LAK": 2.05, "HSE06": 2.31}, {"member": "cell 1, site 98, from a later search, O 153 (In3Ga)", "note": "Its form is shallow in r²SCAN, and may ionise in a larger cell. Its form leaves a lasting rearrangement of the film. Its form is of a sort that in HSE06 is almost never as stable as charge +1, except in Ga-rich films with no In. Its form relaxes to another structure in HSE06.", "r²SCAN": 2.69, "LAK": 2.53, "HSE06": 2.72}, {"member": "cell 2, site 136, O 138 (InZn2)", "note": "Its form is shallow in r²SCAN, and may ionise in a larger cell. Its form lies over another that a wider search found at its site. Its form is of a sort that in HSE06 is almost never as stable as charge +1, except in Ga-rich films with no In.", "r²SCAN": 4.74, "LAK": 4.37, "HSE06": 5.0}, {"member": "cell 2, site 167, O 134 (In3Ga)", "note": "Its form is shallow in r²SCAN, and may ionise in a larger cell. Its form is of a sort that in HSE06 is almost never as stable as charge +1, except in Ga-rich films with no In.", "r²SCAN": 0.97, "LAK": 0.9, "HSE06": 1.04}, {"member": "cell 3, site 165, O 131 (In2Ga)", "note": "Its form is shallow in r²SCAN, and may ionise in a larger cell. Its form lies over another that a wider search found at its site. Its form is of a sort that in HSE06 is almost never as stable as charge +1, except in Ga-rich films with no In.", "r²SCAN": 4.48, "LAK": 4.15, "HSE06": 4.71}, {"member": "cell 3, site 84, O 74 (InZn2)", "note": "Its form leaves a lasting rearrangement of the film. Its form lies over another that a wider search found at its site. Its form is of a sort that in HSE06 is almost never as stable as charge +1, except in Ga-rich films with no In.", "r²SCAN": 4.09, "LAK": 3.87, "HSE06": 4.27}, {"member": "cell 4, site 133, O 170 (In3)", "note": "Its form is shallow in r²SCAN, and may ionise in a larger cell. Its form leaves a lasting rearrangement of the film. Its form lies over another that a wider search found at its site. Its form is of a sort that in HSE06 is almost never as stable as charge +1, except in Ga-rich films with no In.", "r²SCAN": 3.84, "LAK": 3.47, "HSE06": 4.09}, {"member": "cell 4, site 133, from a later search, O 162 (In2Zn)", "note": "Its form is shallow in r²SCAN, and may ionise in a larger cell. Its form is of a sort that in HSE06 is almost never as stable as charge +1, except in Ga-rich films with no In.", "r²SCAN": 3.02, "LAK": 2.7, "HSE06": 3.26}, {"member": "cell 4, site 168, O 146 (In3)", "note": "Its form is shallow in r²SCAN, and may ionise in a larger cell. Its form lies over another that a wider search found at its site. Its form is of a sort that in HSE06 is almost never as stable as charge +1, except in Ga-rich films with no In.", "r²SCAN": 5.78, "LAK": 5.45, "HSE06": 6.16}, {"member": "cell 4, site 98, O 133 (In3Ga)", "note": "Its form lies over another that a wider search found at its site. Its form is of a sort that in HSE06 is almost never as stable as charge +1, except in Ga-rich films with no In.", "r²SCAN": 2.38, "LAK": 2.32, "HSE06": 2.39}, {"member": "cell 5, site 103, O 160 (In3)", "note": "Its form leaves a lasting rearrangement of the film. Its form is of a sort that in HSE06 is almost never as stable as charge +1, except in Ga-rich films with no In.", "r²SCAN": 5.44, "LAK": 4.99, "HSE06": 5.75}, {"member": "cell 5, site 165, O 153 (In3)", "note": "Its form is shallow in r²SCAN, and may ionise in a larger cell. Its form lies over another that a wider search found at its site. Its form is of a sort that in HSE06 is almost never as stable as charge +1, except in Ga-rich films with no In.", "r²SCAN": 5.19, "LAK": 4.83, "HSE06": 5.48}, {"member": "cell 5, site 165, from a later search, O 124 (In4)", "note": "Its form is shallow in r²SCAN, and may ionise in a larger cell. Its form is of a sort that in HSE06 is almost never as stable as charge +1, except in Ga-rich films with no In.", "r²SCAN": 2.95, "LAK": 2.82, "HSE06": 3.09}, {"note": "Its form is shallow in r²SCAN, and may ionise in a larger cell. Its form leaves a lasting rearrangement of the film. Its form lies over another that a wider search found at its site. Its form is of a sort that in HSE06 is almost never as stable as charge +1, except in Ga-rich films with no In.", "r²SCAN": 2.53, "LAK": 2.45, "HSE06": 2.55}, {"note": "Its form lies over another that a wider search found at its site. Its form is of a sort that in HSE06 is almost never as stable as charge +1, except in Ga-rich films with no In.", "r²SCAN": 4.98, "LAK": 4.72, "HSE06": 5.17}, {"member": "cell 6, site 86, O 73 (In2Zn)", "note": "Its form is shallow in r²SCAN, and may ionise in a larger cell. Its form is of a sort that in HSE06 is almost never as stable as charge +1, except in Ga-rich films with no In.", "r²SCAN": 4.45, "LAK": 4.1, "HSE06": 4.78}, {"member": "cell 7, site 106, O 100 (In2Zn)", "note": "Its form leaves a lasting rearrangement of the film. Its form lies over another that a wider search found at its site. Its form is of a sort that in HSE06 is almost never as stable as charge +1, except in Ga-rich films with no In.", "r²SCAN": 5.47, "LAK": 5.04, "HSE06": 5.7}, {"note": "Its form is shallow in r²SCAN, and may ionise in a larger cell. Its form is of a sort that in HSE06 is almost never as stable as charge +1, except in Ga-rich films with no In.", "r²SCAN": 2.59, "LAK": 2.42, "HSE06": 2.76}, {"member": "cell 7, site 169, O 122 (In3)", "note": "Its form lies over another that a wider search found at its site. Its form is of a sort that in HSE06 is almost never as stable as charge +1, except in Ga-rich films with no In.", "r²SCAN": 5.89, "LAK": 5.5, "HSE06": 6.1}, {"member": "cell 7, site 169, from a later search, O 95 (In3)", "note": "Its form is shallow in r²SCAN, and may ionise in a larger cell. Its form is of a sort that in HSE06 is almost never as stable as charge +1, except in Ga-rich films with no In.", "r²SCAN": 4.85, "LAK": 4.54, "HSE06": 5.12}], "agreement": {"margin": 0.02, "all methods": {"on_each_member's_sign": {"disagree": 0}, "on_each_pair's_order": {"agree": 244, "disagree": 8, "too_close_to_tell": 1}}, "LAK against r²SCAN": {"on_each_member's_sign": {"disagree": 0}, "on_each_pair's_order": {"agree": 250, "disagree": 2, "too_close_to_tell": 1}, "mean_difference": -0.251, "mean_absolute_difference_as_percent_of_the_mean_size": 6.6, "mean_absolute_difference_in_changes_between_members_as_percent_of_their_mean_size": 8.7}, "HSE06 against r²SCAN": {"on_each_member's_sign": {"disagree": 0}, "on_each_pair's_order": {"agree": 246, "disagree": 6, "too_close_to_tell": 1}, "mean_difference": 0.188, "mean_absolute_difference_as_percent_of_the_mean_size": 5.0, "mean_absolute_difference_in_changes_between_members_as_percent_of_their_mean_size": 7.0}}}, {"quantity": "the size of ¹¹⁵In's C_Q at the nearest metal to an H on metal at charge +1, in MHz", "methods_and_checks": ["Plane-wave PAW DFT in VASP 6.6.1, with the potentials In_d, Ga_d_GW, Zn, O and H, at 450 eV, in a periodic amorphous cell of about 72 metal atoms, made self-consistent at the one k-point (¼, ¼, ¼). Each run begins with a rough one in PBEsol, which in a charged cell gives a BRMIX warning, as it starts from neutral atoms. Every run is a single point at a structure that r²SCAN relaxed in our DFT code, in a cell that a learned potential had quenched. A defect's structure is a minimum from a search about one site. It needn't be the lowest there, nor its charge the stable one. The cell has one defect for about 100 O, and a uniform background cancels any charge. Its O are matched to the perfect film's by the least movement, which also names any vacant site, and a distance from the defect is from the nearest of that site and its H. r²SCAN and LAK are meta-GGAs, and HSE06 is a screened hybrid. A quadrupole coupling, as NMR sees it, is C_Q = eQV_zz/h, where V_zz is the largest principal value in size of the electric field gradient at the nucleus, with the atoms at rest and no spin. η is that tensor's asymmetry, from 0 to 1, and near 1 the sign of C_Q means little. Q is 2.85783 for ²H, −25.58 for ¹⁷O, 772 for ¹¹⁵In, 107 for ⁷¹Ga and 122 for ⁶⁷Zn, in mb (Pyykkö, Mol. Phys. 116, 1328, 2018), the last good to 8%. The cores are frozen, so their polarisation is left out. The atoms described are any H, any hydroxyl's O, the nearest metal to any H on metal and, where electrons are trapped, the nearby metal or pair of metals whose spheres gain most s electrons in r²SCAN. Beside an H, those must also match the metals that hold the electrons in our DFT code. If that leaves no O or no metal, the most changed one is added, which is that within 4 Å whose 1s level the defect moves most, up or down. In, Ga and Zn count as bonded to O within 2.65, 2.35 and 2.5 Å, and to H within 2.45, 2.2 and 2.25, and H to O within 1.3. Against PySCF's r²SCAN with all electrons in 11 small molecules, the gradients at In, Ga and Zn were on average 10 to 12% too small with the usual potentials, and 2 to 4% with semicore ones, which free the next s and p shells. With either they were about 4% too small at O, and 3% too large at H. In four cells of amorphous InGaZnO₄, semicore potentials raised In's by 10%, Ga's by 9% and Zn's by 4%. No value here is corrected for that. In five defects' cells with the usual potentials, a cutoff of 600 eV or four k-points moved an element's in r²SCAN by under 1% on average. No larger cell was tried, and no second code has repeated a film. Against seven measured couplings of Zn, Ga and O in crystalline oxides and hydroxides, r²SCAN's median miss was 20%, which misses our bar of 15%, LAK's 20% and HSE06's 18%. r²SCAN's were 20 to 26% too small at three Ga, 43% at the one Zn, and up to 17% too large at three O. With semicore potentials, which we tried afterwards, its median miss was 18%. We found none at In or H, or in a film."], "members": [{"member": "cell 1, site 98, In 0 (4 O and 1 H)", "r²SCAN": 293.0, "LAK": 292.0, "HSE06": 308.0}, {"member": "cell 2, site 136, In 31 (4 O and 1 H)", "r²SCAN": 388.0, "LAK": 385.0, "HSE06": 404.0}, {"member": "cell 2, site 167, In 29 (4 O and 1 H)", "note": "Its form leaves a lasting rearrangement of the film.", "r²SCAN": 253.0, "LAK": 251.0, "HSE06": 263.0}, {"member": "cell 2, site 171, In 19 (5 O and 1 H)", "r²SCAN": 211.0, "LAK": 209.0, "HSE06": 223.0}, {"member": "cell 3, site 165, In 15 (5 O and 1 H)", "r²SCAN": 66.0, "LAK": 66.0, "HSE06": 70.0}, {"member": "cell 3, site 84, In 10 (5 O and 1 H)", "r²SCAN": 188.0, "LAK": 190.0, "HSE06": 198.0}, {"member": "cell 4, site 168, In 0 (4 O and 1 H)", "r²SCAN": 364.0, "LAK": 358.0, "HSE06": 380.0}, {"member": "cell 4, site 98, In 22 (4 O and 1 H)", "r²SCAN": 143.0, "LAK": 142.0, "HSE06": 151.0}, {"member": "cell 5, site 103, In 22 (5 O and 1 H)", "r²SCAN": 101.0, "LAK": 99.0, "HSE06": 109.0}, {"member": "cell 5, site 165, In 43 (5 O and 1 H)", "r²SCAN": 240.0, "LAK": 238.0, "HSE06": 251.0}, {"member": "cell 6, site 170, In 2 (5 O and 1 H)", "r²SCAN": 260.0, "LAK": 258.0, "HSE06": 271.0}, {"member": "cell 6, site 86, In 46 (4 O and 1 H)", "r²SCAN": 291.0, "LAK": 287.0, "HSE06": 306.0}, {"member": "cell 7, site 106, In 19 (5 O and 1 H)", "r²SCAN": 228.0, "LAK": 227.0, "HSE06": 238.0}, {"member": "cell 7, site 169, In 1 (5 O and 1 H)", "r²SCAN": 107.0, "LAK": 107.0, "HSE06": 114.0}], "agreement": {"margin": 2.0, "all methods": {"on_each_member's_sign": {"agree": 14, "disagree": 0}, "on_each_pair's_order": {"agree": 90, "disagree": 0, "too_close_to_tell": 1}}, "LAK against r²SCAN": {"on_each_member's_sign": {"agree": 14, "disagree": 0}, "on_each_pair's_order": {"agree": 90, "disagree": 0, "too_close_to_tell": 1}, "mean_difference": -1.71, "mean_absolute_difference_as_percent_of_the_mean_size": 0.9, "mean_absolute_difference_in_changes_between_members_as_percent_of_their_mean_size": 1.8}, "HSE06 against r²SCAN": {"on_each_member's_sign": {"agree": 14, "disagree": 0}, "on_each_pair's_order": {"agree": 90, "disagree": 0, "too_close_to_tell": 1}, "mean_difference": 10.9, "mean_absolute_difference_as_percent_of_the_mean_size": 4.9, "mean_absolute_difference_in_changes_between_members_as_percent_of_their_mean_size": 3.7}}}, {"quantity": "the size of ¹¹⁵In's C_Q at the nearest metal to an H on metal at charge −1 (with two electrons trapped on metals), in MHz", "methods_and_checks": ["Plane-wave PAW DFT in VASP 6.6.1, with the potentials In_d, Ga_d_GW, Zn, O and H, at 450 eV, in a periodic amorphous cell of about 72 metal atoms, made self-consistent at the one k-point (¼, ¼, ¼). Each run begins with a rough one in PBEsol, which in a charged cell gives a BRMIX warning, as it starts from neutral atoms. Every run is a single point at a structure that r²SCAN relaxed in our DFT code, in a cell that a learned potential had quenched. A defect's structure is a minimum from a search about one site. It needn't be the lowest there, nor its charge the stable one. The cell has one defect for about 100 O, and a uniform background cancels any charge. Its O are matched to the perfect film's by the least movement, which also names any vacant site, and a distance from the defect is from the nearest of that site and its H. r²SCAN and LAK are meta-GGAs, and HSE06 is a screened hybrid. A quadrupole coupling, as NMR sees it, is C_Q = eQV_zz/h, where V_zz is the largest principal value in size of the electric field gradient at the nucleus, with the atoms at rest and no spin. η is that tensor's asymmetry, from 0 to 1, and near 1 the sign of C_Q means little. Q is 2.85783 for ²H, −25.58 for ¹⁷O, 772 for ¹¹⁵In, 107 for ⁷¹Ga and 122 for ⁶⁷Zn, in mb (Pyykkö, Mol. Phys. 116, 1328, 2018), the last good to 8%. The cores are frozen, so their polarisation is left out. The atoms described are any H, any hydroxyl's O, the nearest metal to any H on metal and, where electrons are trapped, the nearby metal or pair of metals whose spheres gain most s electrons in r²SCAN. Beside an H, those must also match the metals that hold the electrons in our DFT code. If that leaves no O or no metal, the most changed one is added, which is that within 4 Å whose 1s level the defect moves most, up or down. In, Ga and Zn count as bonded to O within 2.65, 2.35 and 2.5 Å, and to H within 2.45, 2.2 and 2.25, and H to O within 1.3. Against PySCF's r²SCAN with all electrons in 11 small molecules, the gradients at In, Ga and Zn were on average 10 to 12% too small with the usual potentials, and 2 to 4% with semicore ones, which free the next s and p shells. With either they were about 4% too small at O, and 3% too large at H. In four cells of amorphous InGaZnO₄, semicore potentials raised In's by 10%, Ga's by 9% and Zn's by 4%. No value here is corrected for that. In five defects' cells with the usual potentials, a cutoff of 600 eV or four k-points moved an element's in r²SCAN by under 1% on average. No larger cell was tried, and no second code has repeated a film. Against seven measured couplings of Zn, Ga and O in crystalline oxides and hydroxides, r²SCAN's median miss was 20%, which misses our bar of 15%, LAK's 20% and HSE06's 18%. r²SCAN's were 20 to 26% too small at three Ga, 43% at the one Zn, and up to 17% too large at three O. With semicore potentials, which we tried afterwards, its median miss was 18%. We found none at In or H, or in a film."], "members": [{"member": "cell 1, site 98, In 7 (5 O and 1 H)", "note": "Its form is shallow in r²SCAN, and may ionise in a larger cell. Its form lies over another that a wider search found at its site. Its form is of a sort that in HSE06 is almost never as stable as charge +1, except in Ga-rich films with no In.", "r²SCAN": 251.0, "LAK": 249.0, "HSE06": 262.0}, {"member": "cell 1, site 98, from a later search, In 12 (4 O and 1 H)", "note": "Its form is shallow in r²SCAN, and may ionise in a larger cell. Its form leaves a lasting rearrangement of the film. Its form is of a sort that in HSE06 is almost never as stable as charge +1, except in Ga-rich films with no In. Its form relaxes to another structure in HSE06.", "r²SCAN": 237.0, "LAK": 235.0, "HSE06": 245.0}, {"member": "cell 2, site 136, In 31 (5 O and 1 H)", "note": "Its form is shallow in r²SCAN, and may ionise in a larger cell. Its form lies over another that a wider search found at its site. Its form is of a sort that in HSE06 is almost never as stable as charge +1, except in Ga-rich films with no In.", "r²SCAN": 168.0, "LAK": 166.0, "HSE06": 176.0}, {"member": "cell 3, site 165, In 15 (5 O and 1 H)", "note": "Its form is shallow in r²SCAN, and may ionise in a larger cell. Its form lies over another that a wider search found at its site. Its form is of a sort that in HSE06 is almost never as stable as charge +1, except in Ga-rich films with no In.", "r²SCAN": 113.0, "LAK": 115.0, "HSE06": 117.0}, {"member": "cell 3, site 84, In 10 (3 O and 1 H)", "note": "Its form leaves a lasting rearrangement of the film. Its form lies over another that a wider search found at its site. Its form is of a sort that in HSE06 is almost never as stable as charge +1, except in Ga-rich films with no In.", "r²SCAN": 389.0, "LAK": 382.0, "HSE06": 407.0}, {"member": "cell 5, site 103, In 22 (5 O and 1 H)", "note": "Its form leaves a lasting rearrangement of the film. Its form is of a sort that in HSE06 is almost never as stable as charge +1, except in Ga-rich films with no In.", "r²SCAN": 89.0, "LAK": 88.0, "HSE06": 97.0}, {"member": "cell 5, site 165, In 20 (4 O and 1 H)", "note": "Its form is shallow in r²SCAN, and may ionise in a larger cell. Its form lies over another that a wider search found at its site. Its form is of a sort that in HSE06 is almost never as stable as charge +1, except in Ga-rich films with no In.", "r²SCAN": 342.0, "LAK": 341.0, "HSE06": 356.0}, {"member": "cell 5, site 165, from a later search, In 43 (5 O and 1 H)", "note": "Its form is shallow in r²SCAN, and may ionise in a larger cell. Its form is of a sort that in HSE06 is almost never as stable as charge +1, except in Ga-rich films with no In.", "r²SCAN": 300.0, "LAK": 297.0, "HSE06": 314.0}, {"note": "Its form is shallow in r²SCAN, and may ionise in a larger cell. Its form leaves a lasting rearrangement of the film. Its form lies over another that a wider search found at its site. Its form is of a sort that in HSE06 is almost never as stable as charge +1, except in Ga-rich films with no In.", "r²SCAN": 408.0, "LAK": 401.0, "HSE06": 427.0}, {"member": "cell 7, site 106, In 16 (4 O and 1 H)", "note": "Its form leaves a lasting rearrangement of the film. Its form lies over another that a wider search found at its site. Its form is of a sort that in HSE06 is almost never as stable as charge +1, except in Ga-rich films with no In.", "r²SCAN": 346.0, "LAK": 343.0, "HSE06": 362.0}, {"note": "Its form is shallow in r²SCAN, and may ionise in a larger cell. Its form is of a sort that in HSE06 is almost never as stable as charge +1, except in Ga-rich films with no In.", "r²SCAN": 456.0, "LAK": 453.0, "HSE06": 475.0}, {"member": "cell 7, site 169, In 1 (5 O and 1 H)", "note": "Its form lies over another that a wider search found at its site. Its form is of a sort that in HSE06 is almost never as stable as charge +1, except in Ga-rich films with no In.", "r²SCAN": 161.0, "LAK": 161.0, "HSE06": 167.0}, {"member": "cell 7, site 169, from a later search, In 33 (4 O and 1 H)", "note": "Its form is shallow in r²SCAN, and may ionise in a larger cell. Its form is of a sort that in HSE06 is almost never as stable as charge +1, except in Ga-rich films with no In.", "r²SCAN": 267.0, "LAK": 264.0, "HSE06": 282.0}], "agreement": {"margin": 2.0, "all methods": {"on_each_member's_sign": {"agree": 13, "disagree": 0}, "on_each_pair's_order": {"agree": 77, "disagree": 0, "too_close_to_tell": 1}}, "LAK against r²SCAN": {"on_each_member's_sign": {"agree": 13, "disagree": 0}, "on_each_pair's_order": {"agree": 77, "disagree": 0, "too_close_to_tell": 1}, "mean_difference": -2.46, "mean_absolute_difference_as_percent_of_the_mean_size": 1.0, "mean_absolute_difference_in_changes_between_members_as_percent_of_their_mean_size": 2.0}, "HSE06 against r²SCAN": {"on_each_member's_sign": {"agree": 13, "disagree": 0}, "on_each_pair's_order": {"agree": 78, "disagree": 0}, "mean_difference": 12.3, "mean_absolute_difference_as_percent_of_the_mean_size": 4.5, "mean_absolute_difference_in_changes_between_members_as_percent_of_their_mean_size": 4.4}}}, {"quantity": "the size of ⁶⁷Zn's C_Q at the nearest metal to an H on metal at charge −1 (with two electrons trapped on metals), in MHz", "methods_and_checks": ["Plane-wave PAW DFT in VASP 6.6.1, with the potentials In_d, Ga_d_GW, Zn, O and H, at 450 eV, in a periodic amorphous cell of about 72 metal atoms, made self-consistent at the one k-point (¼, ¼, ¼). Each run begins with a rough one in PBEsol, which in a charged cell gives a BRMIX warning, as it starts from neutral atoms. Every run is a single point at a structure that r²SCAN relaxed in our DFT code, in a cell that a learned potential had quenched. A defect's structure is a minimum from a search about one site. It needn't be the lowest there, nor its charge the stable one. The cell has one defect for about 100 O, and a uniform background cancels any charge. Its O are matched to the perfect film's by the least movement, which also names any vacant site, and a distance from the defect is from the nearest of that site and its H. r²SCAN and LAK are meta-GGAs, and HSE06 is a screened hybrid. A quadrupole coupling, as NMR sees it, is C_Q = eQV_zz/h, where V_zz is the largest principal value in size of the electric field gradient at the nucleus, with the atoms at rest and no spin. η is that tensor's asymmetry, from 0 to 1, and near 1 the sign of C_Q means little. Q is 2.85783 for ²H, −25.58 for ¹⁷O, 772 for ¹¹⁵In, 107 for ⁷¹Ga and 122 for ⁶⁷Zn, in mb (Pyykkö, Mol. Phys. 116, 1328, 2018), the last good to 8%. The cores are frozen, so their polarisation is left out. The atoms described are any H, any hydroxyl's O, the nearest metal to any H on metal and, where electrons are trapped, the nearby metal or pair of metals whose spheres gain most s electrons in r²SCAN. Beside an H, those must also match the metals that hold the electrons in our DFT code. If that leaves no O or no metal, the most changed one is added, which is that within 4 Å whose 1s level the defect moves most, up or down. In, Ga and Zn count as bonded to O within 2.65, 2.35 and 2.5 Å, and to H within 2.45, 2.2 and 2.25, and H to O within 1.3. Against PySCF's r²SCAN with all electrons in 11 small molecules, the gradients at In, Ga and Zn were on average 10 to 12% too small with the usual potentials, and 2 to 4% with semicore ones, which free the next s and p shells. With either they were about 4% too small at O, and 3% too large at H. In four cells of amorphous InGaZnO₄, semicore potentials raised In's by 10%, Ga's by 9% and Zn's by 4%. No value here is corrected for that. In five defects' cells with the usual potentials, a cutoff of 600 eV or four k-points moved an element's in r²SCAN by under 1% on average. No larger cell was tried, and no second code has repeated a film. Against seven measured couplings of Zn, Ga and O in crystalline oxides and hydroxides, r²SCAN's median miss was 20%, which misses our bar of 15%, LAK's 20% and HSE06's 18%. r²SCAN's were 20 to 26% too small at three Ga, 43% at the one Zn, and up to 17% too large at three O. With semicore potentials, which we tried afterwards, its median miss was 18%. We found none at In or H, or in a film."], "members": [{"member": "cell 4, site 133, Zn 65 (4 O and 1 H)", "note": "Its form is shallow in r²SCAN, and may ionise in a larger cell. Its form leaves a lasting rearrangement of the film. Its form lies over another that a wider search found at its site. Its form is of a sort that in HSE06 is almost never as stable as charge +1, except in Ga-rich films with no In.", "r²SCAN": 32.3, "LAK": 33.1, "HSE06": 32.8}, {"member": "cell 4, site 133, from a later search, Zn 65 (3 O and 1 H)", "note": "Its form is shallow in r²SCAN, and may ionise in a larger cell. Its form is of a sort that in HSE06 is almost never as stable as charge +1, except in Ga-rich films with no In.", "r²SCAN": 26.7, "LAK": 26.9, "HSE06": 26.5}, {"member": "cell 4, site 168, Zn 70 (4 O and 1 H)", "note": "Its form is shallow in r²SCAN, and may ionise in a larger cell. Its form lies over another that a wider search found at its site. Its form is of a sort that in HSE06 is almost never as stable as charge +1, except in Ga-rich films with no In.", "r²SCAN": 19.1, "LAK": 19.6, "HSE06": 19.6}, {"member": "cell 4, site 98, Zn 62 (3 O and 1 H)", "note": "Its form lies over another that a wider search found at its site. Its form is of a sort that in HSE06 is almost never as stable as charge +1, except in Ga-rich films with no In.", "r²SCAN": 18.3, "LAK": 18.4, "HSE06": 19.0}, {"note": "Its form lies over another that a wider search found at its site. Its form is of a sort that in HSE06 is almost never as stable as charge +1, except in Ga-rich films with no In.", "r²SCAN": 22.3, "LAK": 22.5, "HSE06": 23.6}, {"member": "cell 6, site 86, Zn 62 (3 O and 1 H)", "note": "Its form is shallow in r²SCAN, and may ionise in a larger cell. Its form is of a sort that in HSE06 is almost never as stable as charge +1, except in Ga-rich films with no In.", "r²SCAN": 20.7, "LAK": 21.1, "HSE06": 21.8}], "agreement": {"margin": 0.2, "all methods": {"on_each_member's_sign": {"agree": 6, "disagree": 0}, "on_each_pair's_order": {"agree": 15, "disagree": 0}}, "LAK against r²SCAN": {"on_each_member's_sign": {"agree": 6, "disagree": 0}, "on_each_pair's_order": {"agree": 15, "disagree": 0}, "mean_difference": 0.367, "mean_absolute_difference_as_percent_of_the_mean_size": 1.6, "mean_absolute_difference_in_changes_between_members_as_percent_of_their_mean_size": 4.9}, "HSE06 against r²SCAN": {"on_each_member's_sign": {"agree": 6, "disagree": 0}, "on_each_pair's_order": {"agree": 15, "disagree": 0}, "mean_difference": 0.65, "mean_absolute_difference_as_percent_of_the_mean_size": 3.1, "mean_absolute_difference_in_changes_between_members_as_percent_of_their_mean_size": 10.1}}}]}